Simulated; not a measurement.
{"material": "amorphous Hf₄₀Si₃₇Al₂₃ oxide", "nominal_atomic_percent": {"Al": 7.97, "Hf": 13.86, "O": 65.34, "Si": 12.82}, "how_its_cells_were_made": "The learned potential PET-MAD-S 1.6 cooled 6 melts of about 101 atoms (starting temperature 4100 to 4500 K) at 91 to 98 K/ps, with its pressure corrected to DFT's, to 45% of their starting temperature, and then to 300 K in a few ps. VASP, in r²SCAN+rVV10 without spin, then relaxed each glass's atoms and volume at 0 K. Springs kept the hot anions from pairing. So fast a quench leaves more disorder than a real glass has, and the composition may really crystallise or unmix.", "cell": "Number 3 of 6. One cell's values scatter about the glass's.", "atoms_in_the_cell": {"Al": 8, "Hf": 14, "O": 66, "Si": 13}, "structure": {"method": "A learned potential's quench, last relaxed in r²SCAN+rVV10 by our DFT code.", "cubic_cell_side_angstrom": 10.65, "positions_angstrom": {"Al": [[5.8, 1.43, 4.36], [9.92, 7.29, 3.54], [1.96, 10.35, 6.61], [5.48, 8.92, 3.65], [9.36, 5.37, 5.85], [1.12, 10.27, 9.3], [10.55, 1.93, 7.23], [4.87, 6.63, 5.64]], "Hf": [[10.29, 4.61, 8.78], [0.51, 3.36, 4.19], [3.21, 8.26, 0.95], [1.78, 0.67, 1.52], [2.25, 8.57, 4.29], [5.69, 10.52, 1.26], [2.23, 4.76, 6.7], [8.52, 9.82, 8.09], [8.05, 1.99, 2.17], [6.15, 5.61, 1.39], [4.27, 5.58, 9.44], [9.6, 0.01, 5.04], [1.64, 4.73, 0.9], [4.37, 2.83, 1.63]], "O": [[4.24, 2.18, 3.78], [4.84, 8.91, 7.8], [4.74, 9.71, 10.27], [4.66, 6.72, 0.37], [9.74, 2.54, 8.77], [8.36, 4.32, 4.92], [2.9, 7.51, 9.17], [0.98, 0.62, 7.71], [5.04, 8.71, 1.95], [9.22, 0.67, 6.89], [3.88, 0.87, 1.31], [9.67, 5.98, 2.41], [8.99, 2.01, 0.47], [2.36, 3.21, 5.3], [0.55, 8.62, 8.82], [1.56, 6.84, 0.35], [10.36, 4.38, 0.39], [5.96, 5.31, 8.41], [8.43, 0.98, 3.83], [0.87, 7.3, 4.13], [7.0, 0.3, 8.44], [3.39, 5.68, 4.92], [1.68, 1.67, 3.47], [2.6, 4.62, 9.88], [0.85, 9.97, 5.16], [6.19, 1.86, 1.39], [8.38, 9.13, 6.1], [10.45, 0.16, 1.86], [6.62, 2.91, 3.76], [2.79, 9.97, 8.4], [5.66, 10.65, 3.38], [6.46, 2.86, 7.68], [9.47, 9.01, 3.34], [7.82, 10.43, 1.53], [5.2, 4.19, 0.24], [4.35, 8.12, 4.71], [7.63, 6.57, 0.48], [9.74, 10.61, 9.51], [6.05, 0.96, 5.98], [2.42, 8.58, 6.47], [9.82, 3.32, 2.67], [2.47, 9.6, 2.6], [0.38, 4.94, 5.45], [1.67, 4.8, 3.0], [0.93, 1.31, 10.32], [3.0, 7.06, 2.66], [9.02, 5.14, 7.51], [6.5, 7.09, 6.13], [7.06, 8.34, 3.92], [3.11, 0.6, 5.59], [3.97, 4.02, 7.52], [10.02, 6.57, 9.76], [4.67, 1.03, 8.31], [4.15, 4.76, 2.45], [8.97, 6.91, 5.04], [0.92, 3.51, 7.56], [5.79, 4.62, 5.74], [7.79, 4.17, 1.53], [10.51, 2.0, 5.43], [9.45, 8.46, 0.82], [1.96, 9.72, 0.19], [1.14, 5.99, 8.17], [8.08, 8.24, 9.17], [6.42, 5.57, 3.43], [3.85, 6.57, 7.17], [2.38, 2.88, 1.25]], "Si": [[3.4, 8.1, 7.68], [4.38, 10.16, 8.77], [7.63, 7.87, 5.33], [5.6, 4.18, 7.34], [9.33, 4.59, 1.72], [6.84, 4.38, 4.44], [3.07, 5.59, 3.33], [1.04, 7.19, 9.39], [9.27, 9.7, 1.85], [8.76, 7.46, 10.39], [2.87, 1.82, 4.59], [6.09, 1.3, 7.54], [9.97, 1.49, 10.02]]}}, "density": {"method": "The volume that VASP's r²SCAN+rVV10 gave after the learned potential's quench.", "known_error": "It was 4% from the measured density (root mean square) in 45 oxide glasses and dense films.", "g_per_cm3": 5.69}, "thermal_conductivity": {"method": "Calculated by the harmonic theory of Allen and Feldman, in r²SCAN+rVV10 without spin, by our plane-wave PAW DFT code. That relaxed the cell's atoms again at its volume, to 0.003 eV/Å, and found its force constants by perturbation theory, at 500 eV and Γ. They were interpolated to 4×4×4 wavevectors, with the long-ranged forces of the Born charges. A mode's diffusivity sums its couplings to the others by the heat flux, and we gave that sum's delta function a Gaussian's standard deviation of 1.4 meV, which is four spacings of the lower half of the modes. The modes have Bose–Einstein statistics, and the structure is frozen at every temperature. Anharmonicity, the long free paths of sound waves, any electrons' heat and a film's interfaces are left out.", "known_error": "It usually reads low, and it failed its check on films. For about 55 bulk oxide glasses at room temperature, it gave a median 0.8 of the measured value, and 0.65 to 1.1 for eight in ten. About a quarter of those were measured as diffusivities, which we multiplied by our own heat capacities. For 19 oxide and nitride films the median was 0.8 too, but that range was 0.5 to 1.6, and it predicted the changes between one laboratory's films no better than assuming none. In–Zn and In–Ga–Zn oxides read 0.45 to 0.75, and no oxide of Hf or Zr could be checked. Other temperatures are nearly unchecked, and the cold values can be much lower still, as Si₃N₄'s was at 100 K.", "cautions": ["Some of these results are doubtful; see the notes after them."], "at_300_k_w_per_m_k": 0.796, "along_x_y_and_z_at_300_k_w_per_m_k": [0.76, 0.878, 0.751], "by_temperature_w_per_m_k": {"100 K": 0.379, "150 K": 0.532, "200 K": 0.646, "250 K": 0.732, "300 K": 0.796, "400 K": 0.882, "500 K": 0.933, "600 K": 0.966}, "notes_on_the_results": {"cautions": ["In this cell, some interpolated modes away from Γ are imaginary, and are left out."]}}, "dielectric_response": {"method": "Perturbation theory in r²SCAN+rVV10 by our DFT code, on a shifted 2×2×2 mesh, with the ions' part from the harmonic modes at Γ. One soft mode can dominate that part in a cell.", "known_error": "These weren't themselves checked against measurements. In 356 oxide cells both constants were a median 2% above those of a method in VASP, whose static constant erred by about 25% against measured oxides. That one was 1.6 to 1.8 times too high for five of nine films with much La or Zr, and only 0.4 to 0.6 of the four highest measured constants, those of Nb₂O₅, SrTa₂O₆, LaLuO₃ and a bismuth borate.", "electronic_dielectric_constant": 3.29, "static_dielectric_constant": 15.2, "mean_born_charges_e": {"Al": 2.93, "Hf": 4.71, "O": -2.04, "Si": 3.47}}, "run_times": ["r²SCAN+rVV10 relaxation, perturbation theory with a field and Allen–Feldman sums in our DFT code (101 atoms): 577 s on 16 vCPUs (AMD EPYC)."]}